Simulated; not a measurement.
{"formula": "Ba2ZnAl2", "space_group": "Immm", "property": "optical response and colour of a metal", "method": {"name": "r²SCAN", "program": "dft", "known_error": "In our tests on 21 metals, its reflectance near 633 nm missed the measured one by 4 percentage points in the median, but by 19 to 28 in copper, TiN and AuAl₂, and in an earlier test by 38 in VN."}, "notes": ["The spectrum is that of independent particles, without local fields or spin–orbit coupling. The free electrons' damping isn't calculated, but taken as 0.1 eV. The transitions between bands are smeared by 0.1 eV, and their lifetimes, which would smooth peaks and dips, are left out.", "A reflectance is a flat surface's at normal incidence, and the colour is that of its mirror reflection in daylight. They and ε are means over polarisations. The film is free-standing and has that mean ε, and the sunlight is AM1.5G. The sphere is far smaller than the wavelength, and a value for a range is a mean over photon energy. The dip is the lowest clear local minimum from 390 to 750 nm, and its place is only rough.", "These are the figures of the magnetic order that is given, and can change much with that order. The plasma energy and colour can be far off if the moments are false.", "The lowest plasmon is taken as the first energy at which ε₁ rises through zero with an ε₂ under 2, or under 5 if that zero is sharp. The strongest peak of energy loss can lie far higher. Over 8 eV ε₁ often grazes zero, so the plasmon can be many eV wide, and another zero could have counted. Its energy hasn't been tested against measurement."], "caution": "The crystal's structure or ground state is in some doubt; see the notes after the results.", "values": {"unscreened_plasma_energy_of_free_electrons_eV": 3.06, "least_unscreened_plasma_energy_over_polarisations_eV": 1.11, "polarisation_of_plasmon_and_onset": "along a", "lowest_plasmon_eV": 9.46, "interband_onset_eV": null, "reflectance_percent": {"450 nm": 43, "550 nm": 45, "633 nm": 48, "650 nm": 49}, "permittivity_at_633_nm": {"ε1": 1.5, "ε2": 13}, "dip_in_reflectance": {"wavelength_nm": 500, "reflectance_percent": 42}, "interband_ε2": {"0.5 eV": 32, "0.75 eV": 17, "1 eV": 15, "1.25 eV": 13, "1.5 eV": 15, "2 eV": 13, "3 eV": 12, "5 eV": 5.1}, "colour_CIELAB": {"L*": 73, "a*": 3, "b*": 3, "C*": 4}, "sunlight_absorbed_by_an_opaque_piece_percent": 51, "daylight_through_a_10_nm_film_percent": 36, "width_of_hyperbolic_range_eV": 0.23, "absorption_of_a_small_sphere_in_water_um2_per_um3": {"400 to 700 nm": 18, "700 to 1350 nm": 6.4}, "mean_interband_ε2_from_800_to_2500_nm": 16}, "structure": {"cell": {"a": 4.341, "b": 7.146, "c": 10.434}, "sites": [["Ba", "4i", 0, 0, 0.3218], ["Zn", "2b", 0, 0.5, 0.5], ["Al", "4g", 0, 0.1877, 0]], "relaxed_in": "r²SCAN", "starting_structure": "a calculated one from the Alexandria database"}, "ground_state": {"method": "r²SCAN", "program": "dft", "energy_above_hull_meV_per_atom": 61, "magnetic_order": "ferromagnetic", "kind_of_order_is_decided_in_this_method": false}, "notes_on_the_results": {"notes": ["The free electrons' plasma energy is 3.06 eV (4.3 along a, 3.0 along b and 1.1 along c). The plasmon is given for light polarised along a, where the crystal conducts best. That polarisation's ε₁ first rises through zero at 1.50 eV, but with an ε₂ of 13 that is too damped to count as a plasmon. The lowest zero that is sharp, or has little loss, is the plasmon at 9.46 eV.", "For light polarised along a, the ε₂ of the transitions between bands is already over 1 at 0.3 eV, the lowest energy that is looked at, so no onset is given. A clear window, in which it stays under 1 just above the plasmon, is looked for only where the plasmon lies under 5 eV.", "At 633 nm, by axis, ε is −6.2 + 15i along a, −0.26 + 12i along b and 11 + 12i along c. Depending on the polarisation, it reflects 59% along a, 45% along b and 40% along c, a contrast of 18 points by the unrounded values.", "The absorption of a small sphere of it in water has no strong, clear peak between 0.5 and 5 eV, but rises to 122 μm² per μm³ by 5 eV. The sphere's plasmon needs ε₁ near −3.5 and a small ε₂.", "From 0.44 eV to 0.67 eV the crystal is hyperbolic: ε₁ is negative for one polarisation and positive for another, and in both larger in size than ε₂. The loss matters least at 0.54 eV, where ε is −52 + 35i along a, −32 + 57i along b and 11 + 7.0i along c. Its lower end is set by the positive ε₁, and just beyond it ε is 8.9 + 9.0i along c. Its upper end is set by the negative ε₁, and just beyond it ε is −25 + 25i along a.", "The remaining notes are on the crystal's structure and ground state.", "The magnetic order is undecided, since a rougher run with opposed spins, which are slight within the atomic spheres, ended near or below parallel spins and wasn't followed up. DFT often gives a metal weak moments that the real one lacks, so this one's may not be real."]}, "run_times": {"this_property": ["r²SCAN single point with independent-particle optics (5 atoms, 576 k-points, 288-point k-mesh for the optics, 75 bands, k·p interpolation between the k-points, spin-polarised): 67 s on 4 vCPUs (AMD EPYC)."]}}